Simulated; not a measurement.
{"formula": "MgZnSe2", "space_group": "Pna2_1", "property": "point defect", "of": {"defect": "Zn on Se's site", "site": ["Se", "4a", 0.0743, 0.6182, 0.3691]}, "method": {"name": "DD-RSH-CAM supercell at one k-point, with the atoms held where r²SCAN+rVV10 left them after a search in PBEsol, and corrected for its size", "program": "VASP 6.6.1, with our DFT code for the band gap and the permittivities, and pydefect 0.10.1 for the correction"}, "notes": ["Charges from +2 to −4 were calculated, in a supercell of 48 atoms whose images lie 9.7 Å apart. There, at one mean-value k-point, away from Γ, VASP relaxed 22 defect structures with PBEsol, and then, with r²SCAN+rVV10, the best at each charge that the defect held. A relaxation stops, often at its first step in the second functional, once it is predicted to gain under 4 meV more in the first or 8 meV in the second, and that gain is counted. One that runs out of steps may have up to 50 meV left. The size correction (after Kumagai and Oba) uses a static permittivity of 7.7 to 8.1 by axis. Of two sites it is on the one that is lowest at a charge of −4, by 0.19 eV in PBEsol. Its other charges were started only there, and on another site its levels may differ.", "Only the nearest neighbours are listed, so longer bonds may be left out.", "The remaining notes are on the crystal's structure and ground state.", "The gap in r²SCAN+rVV10 is typically 20 to 30% too narrow, by our tests."], "caution": "Some of these results are doubtful; see the notes after them.", "structure": {"cell": {"a": 7.081, "b": 8.201, "c": 6.677}, "sites": [["Mg", "4a", 0.0867, 0.1235, 0], ["Zn", "4a", 0.0802, 0.6258, 0.0021], ["Se", "4a", 0.0743, 0.6182, 0.3691], ["Se", "4a", 0.0912, 0.1324, 0.3847]], "relaxed_in": "r²SCAN+rVV10", "starting_structure": "a calculated one from the Alexandria database"}, "values": {"host_band_gap_eV": 3.91, "stable_charges": [2, 1, 0, -1], "further_charges_may_be_stable": true, "transition_levels": [{"charges": "+2/+1", "above_valence_band_eV": 2.18, "below_conduction_band_eV": 1.74}, {"charges": "+1/0", "above_valence_band_eV": 2.6, "below_conduction_band_eV": 1.31}, {"charges": "0/-1", "above_valence_band_eV": 3.2, "below_conduction_band_eV": 0.71}]}, "ground_state": {"method": "r²SCAN+rVV10", "program": "our DFT code", "energy_above_hull_meV_per_atom": 24, "magnetic_order": "none"}, "notes_on_the_results": {"notes": ["VASP then ran DD-RSH-CAM on six of the defect's structures and on the perfect cell, with the atoms held. Those are the states that were stable in r²SCAN or might become so, and the hybrid hasn't tested any other charge. The valence-band top is the perfect cell's highest level, moved by r²SCAN's step from its k-point to the true top, and the gap of 3.9 eV is DD-RSH-CAM's by our DFT code. DD-RSH-CAM's share of exact exchange falls from 100% at short range to 20% at long range, which is the inverse of the crystal's electronic permittivity, and is half way between at 0.4 Å.", "As the Fermi level rises through the gap, the defect's charge seems to go from +2 to +1, then 0, then −1. (+2/+1) lies 2.18 eV above the valence-band top and 1.74 eV below the conduction-band bottom. (+1/0) lies 2.60 eV above the valence-band top and 1.31 eV below the conduction-band bottom. (0/−1) lies 3.20 eV above the valence-band top and 0.71 eV below the conduction-band bottom.", "Counting from the valence-band top, the study from r²SCAN+rVV10's energies, in HSE06's gap of 3.1 eV, has (+2/+1) at 1.44 eV; (+1/0) at 1.89 eV; (0/−1) at 2.65 eV. That puts (+2/+1) 1.69 eV, (+1/0) 1.24 eV and (0/−1) 0.47 eV below HSE06's conduction-band bottom.", "At a charge of −1, with one unpaired electron and 63% of the atoms' spin on two Zn and one Mg, it has 2 Zn at 2.37 Å and 2 Mg at 2.64 to 2.74 Å, where Se had 2 Zn at 2.45 Å and 2 Mg at 2.56 Å, and lies 0.6 Å off the site, and one Zn atom has moved 1.0 Å off its site. At a charge of 0, it has 2 Zn at 2.35 Å and 2 Mg at 2.81 to 2.84 Å, where Se had 2 Zn at 2.45 Å and 2 Mg at 2.56 Å, and lies 0.6 Å off the site, and one Zn atom has moved 0.7 Å off its site. At a charge of +1, with one unpaired electron and 67% of the atoms' spin on three Zn, it has 2 Zn at 2.44 to 2.48 Å and 2 Mg at 3.06 Å, where Se had 2 Zn at 2.45 Å and 2 Mg at 2.56 Å, and lies 0.5 Å off the site. At a charge of +2, it has 2 Zn at 2.69 to 2.73 Å, 1 Mg at 2.95 Å and 1 Se at 3.12 Å, where Se had 2 Zn at 2.45 Å and 2 Mg at 2.56 Å (of which 1 Mg is now 3.98 Å away), and lies 1.1 Å off the site.", "The study in r²SCAN has these doubts, which the hybrid hasn't tested. A separate search, for the crystal's doping limits, found this defect lower, with a formation energy at the valence-band top of −1.27 eV at a charge of +4 and −0.17 eV at +2, though perhaps on another site. So a stable charge or a level may be missing or wrong here."], "on_the_method": {"known_error": "This sort of defect wasn't checked systematically, but donors' levels deeper than 0.1 eV were 0.4 eV from measured ones on average, and anion vacancies' 0.2 eV."}}, "run_times": {"this_property": ["Our DFT code, r²SCAN DFPT permittivity and Born charges with their ground state (16 atoms, 48 k-points, further k-points of its own for the field's response): 79 s on 16 vCPUs (AMD EPYC).", "Our DFT code, RPA@r²SCAN dielectric matrix at one q-point with its ground state (16 atoms, 2 k-points, 1,617 empty bands, 150 eV screening cutoff): 50 s on 16 vCPUs (AMD EPYC).", "Our DFT code, DD-RSH-CAM single point (16 atoms, 36 k-points): 2.3 min on 16 vCPUs (AMD EPYC).", "Our DFT code, r²SCAN single point, 2 runs (16 atoms): 19 s (36 k-points) and 34 s (96 k-points) on 4 vCPUs (AMD EPYC).", "Our DFT code, r²SCAN single point with band energies (16 atoms, 36 k-points, bands at 72 k-points): 19 s on 16 vCPUs (AMD EPYC).", "Our DFT code, r²SCAN single point with band energies (16 atoms, 36 k-points, bands at 5 k-points): 22 s on 4 vCPUs (AMD EPYC).", "Our DFT code, HSE06 single point (16 atoms, 36 k-points): 2.2 min on 16 vCPUs (AMD EPYC).", "Our DFT code, r²SCAN single point with band energies (16 atoms, 54 k-points, bands at 4 k-points): 27 s on 4 vCPUs (AMD EPYC).", "Our DFT code, r²SCAN DFPT Γ-point phonons, permittivity and Born charges with their ground state (16 atoms, 48 k-points, further k-points of its own for the field's response): 2.1 min on 16 vCPUs (AMD EPYC).", "pydefect, finite-size charge corrections, 30 runs: 2 to 5 s each on 4 vCPUs, summing to 94 s.", "Its runs, timed or not, include those on the perfect crystal, and the semilocal search for the defect's structures."]}}